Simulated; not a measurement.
{"formula": "Zr5Sn3Ge", "space_group": "P6_3/mcm", "property": "Mössbauer parameters", "of": {"nucleus": "119Sn"}, "method": {"name": "r²SCAN", "program": "dft", "known_error": "In our tests its isomer shifts missed 27 measured ones by 0.12 mm/s on average, and its splittings were typically a quarter off, and too large for tin(II)."}, "notes": ["The parameters are for atoms at rest. Velocities are for the γ ray of 23.87 keV. The splitting has the sign of eQVzz, for the excited level's tabulated quadrupole moment Q of −132 mb (Stone, IAEA, INDC(NDS)-0833, 2021).", "The isomer shift is against CaSnO₃ or SnO₂, from the density at the nucleus by a straight line that is fitted to the measured shifts of 27 sites. How well it ranks similar crystals hasn't been tested.", "Spin–orbit coupling is left out, which can move the gradients at and beside Sn. In our tests it moved some heavy elements' by next to nothing, and Bi's in Bi₂Se₃ by over half."], "values": {"sites": {"Sn": {"isomer_shift_mm_per_s": 1.7, "quadrupole_splitting_mm_per_s": 0.91, "Vzz_1e21_V_per_m2": -10.0, "asymmetry": 0.8, "Vzz_axis": "at right angles to c"}}}, "structure": {"cell": {"a": 8.701, "c": 5.898}, "sites": [["Zr", "4d", "1/3", "2/3", 0], ["Zr", "6g", 0.2622, 0, 0.25], ["Sn", "6g", 0.6063, 0, 0.25], ["Ge", "2b", 0, 0, 0]], "relaxed_in": "r²SCAN", "starting_structure": "a guess, made by putting other elements into another crystal's structure, and relaxing or resizing it with learned potentials"}, "ground_state": {"method": "r²SCAN", "program": "dft", "energy_above_hull_meV_per_atom": 0, "magnetic_order": "none"}, "notes_on_the_results": {"notes": ["By Löwdin's projections, Sn's valence shell holds 1.33 s and 3.10 p electrons, of which the p orbital along the axis of Vzz holds 1.11 electrons, and the two across it 0.99 each on average. These counts move charge from anions to cations, so they compare only between sites with like neighbours, and to about 0.03 electron. In our tests an imbalance of under 0.2 electron followed the gradient poorly. In a few test crystals an s electron was worth about +3.6 mm/s of shift, and a p electron −0.4."]}, "run_times": {"this_property": ["r²SCAN single point with electric field gradients, 2 runs (18 atoms): 15 s (324 k-points) and 21 s (704 k-points) on 16 vCPUs (AMD EPYC).", "r²SCAN single point (18 atoms, 324 k-points): 21 s on 16 vCPUs (AMD EPYC).", "Together these used 15 vCPU-minutes."]}}